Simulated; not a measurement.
{"formula": "WRh5Ga4", "space_group": "P4/mmm", "property": "orbital make-up of the electronic states", "method": {"name": "r²SCAN, with Löwdin's projections of the states", "program": "our DFT code", "known_error": "In our tests on 61 crystals, our DFT code and VASP agreed within 0.05 eV on a centre and 1 point on a share nine times in ten, but another choice of orbitals often changes a share by 10 to 60% of itself, and typically moves a centre by 0.1 eV, or by 0.3 for an early metal's d and 0.7 for a metal's p."}, "notes": ["Our DFT code projects the states on free atoms' orbitals, made orthogonal by Löwdin's method, and our own script averages over energy, so counts and shares are approximate.", "A shell's centre is the mean energy of the middle 80% of its filled states, over all its element's atoms, and its marks are the means around their 10% and 90% points. Its count includes its share of the bonds, so a formally empty shell has one too.", "Energies are from the Fermi level, and states are counted down to −12 eV, or −17 for W 5d, Ga 4s and Ga 4p. A shell may have gaps between its marks, so its centre is a mean and needn't be a level. Weight in a distant band can pull a mark far out, and the centre too.", "Densities of states are of both spins, and are converged to about 5%, except beside narrow peaks and in dips. Those at the Fermi level are averaged over about 0.1 eV, so beside a steep edge they take in its tail.", "The rest of the states lies in shells that aren't named, such as most elements' outer s, or in no orbital, as between the atoms. Most metals' empty p shells aren't projected on, so their neighbours' counts and shares take in part of that weight.", "These states are calculated without spin–orbit coupling, which would split W 5d."], "structure": {"cell": {"a": 2.882, "c": 16.528}, "sites": [["W", "1a", 0, 0, 0], ["Rh", "1d", 0.5, 0.5, 0.5], ["Rh", "2h", 0.5, 0.5, 0.1116], ["Rh", "2h", 0.5, 0.5, 0.3057], ["Ga", "2g", 0, 0, 0.2091], ["Ga", "2g", 0, 0, 0.4031]], "relaxed_in": "r²SCAN", "starting_structure": "a calculated one from the Alexandria database"}, "values": {"filled_shells": {"W 5d": {"electrons_per_atom": 4.8, "centre_eV": -3.07, "lower_mark_eV": -5.5, "upper_mark_eV": -0.7}, "Rh 4d": {"electrons_per_atom": 8.4, "centre_eV": -3.14, "lower_mark_eV": -5.6, "upper_mark_eV": -1.3}, "Ga 4s": {"electrons_per_atom": 1.0, "centre_eV": -8.15, "lower_mark_eV": -10.4, "upper_mark_eV": -4.4}, "Ga 4p": {"electrons_per_atom": 2.1, "centre_eV": -4.76, "lower_mark_eV": -8.8, "upper_mark_eV": -1.6}}, "states_at_the_fermi_level_per_eV_per_atom": 0.38, "mean_states_per_eV_per_atom_in_ranges_from_the_fermi_level": {"−1.5 to 0 eV": 0.49, "−0.3 to 0 eV": 0.4, "0 to 0.3 eV": 0.36, "0 to 1.5 eV": 0.52}, "shares_at_the_fermi_level_percent": {"Rh 4d": 58, "W 5d": 18, "Ga 4p": 14, "Ga 4s": 4, "the rest": 6}, "states_at_the_fermi_level_per_eV_per_atom_of_its_element": {"W 5d": 0.69, "Rh 4d": 0.44, "Ga 4s": 0.037, "Ga 4p": 0.13}}, "ground_state": {"method": "r²SCAN", "program": "our DFT code", "energy_above_hull_meV_per_atom": 29, "magnetic_order": "none"}, "notes_on_the_results": {"notes": ["Within 1.5 eV of the Fermi level the density of states, per eV and atom and averaged over about 0.1 eV, is highest (1.03) at the lower end of that range. Within 1.5 eV of the Fermi level it is lowest (0.27) at −0.50 eV."]}, "run_times": {"this_property": ["Our DFT code, r²SCAN single point with density of states (10 atoms, 432 k-points, 2,116-point k-mesh for the density of states): 11 s on 16 vCPUs (AMD EPYC)."]}}